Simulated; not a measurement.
{"formula": "BaCa3Ni", "space_group": "Pmn2_1", "property": "Bader charges", "method": {"name": "r²SCAN+rVV10, with Bader's analysis of the density", "program": "our DFT code", "known_error": "In our tests on over 100 crystals, our DFT code's and VASP's mean charges of an element differed by 0.01 e in the median, and by about 0.3 e at most, in perchlorates, where our DFT code's match a calculation with all the electrons."}, "notes": ["Sites are numbered by element in the order of the structure's list, and are given only where an element's atoms differ by 0.05 e or more.", "A Bader charge is not an oxidation state: in a salt it's usually smaller, and in an alloy it also counts how the atoms share the space.", "Our own script averages the atoms' charges, and gives any maximum of the density on a bond between two like atoms of a non-metal or metalloid to those atoms.", "Electrons between the atoms, as in an electride, count as an atom's unless the density has a maximum there."], "values": {"mean_charges_e": {"Ba": 0.69, "Ca": 0.72, "Ni": -2.84}, "charges_of_unlike_sites_e": {"Ca1": 0.21, "Ca2": 0.97}, "mean_basin_volumes_Å3": {"Ba": 41.1, "Ca": 30.8, "Ni": 56.5}}, "structure": {"cell": {"a": 8.114, "b": 7.021, "c": 6.677}, "sites": [["Ba", "2a", 0, 0.167, 0], ["Ca", "2a", 0, 0.8128, 0.4873], ["Ca", "4b", 0.2492, 0.3453, 0.4916], ["Ni", "2a", 0, 0.5062, 0.2436]], "relaxed_in": "r²SCAN+rVV10", "starting_structure": "a calculated one from the Alexandria database"}, "ground_state": {"method": "r²SCAN+rVV10", "program": "our DFT code", "energy_above_hull_meV_per_atom": 54, "magnetic_order": "none"}, "run_times": {"this_property": ["Our DFT code, r²SCAN+rVV10 single point with Bader charges (10 atoms, 240 k-points): 23 s on 16 vCPUs (AMD EPYC)."]}}